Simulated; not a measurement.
{"series": "Core levels after adsorption of compounds of Mo on fluorinated wurtzite ZnO(10-10), with 11.9 F per nm²", "what_changes": "the ligands", "about": "These values are gathered from the members' own records, and the series may have further members that aren't given here. A pair of members is compared in the methods that have both. The methods disagree on it if two put it in opposite orders, each by more than any stated margin, and it's otherwise too close to tell if one is within that margin. Signs are counted likewise. A percentage is null where the mean size is within the margin. Agreement between methods doesn't show that they're right.", "quantities": [{"quantity": "Mo 3d5/2 binding energy from the clean face's vacuum level, in eV", "methods_and_checks": ["Plane-wave PAW DFT in VASP 6.6.1, as the difference of total energies with and without a core hole, corrected on a surface for the hole's periodic images. Each functional takes the same structure, which r²SCAN+rVV10 in our DFT code relaxed, mostly from a learned potential's proposal. Each element's binding energies are tied to one measured line, so the functionals' agreement on their size shows little, and it's their changes between members that test them. The runs have a frozen core, and on our test molecules r²SCAN's 2p shifts of Al, Si, P and S were on average 6 to 7% larger than all-electron PySCF's, by up to 0.6 eV, and some metals' were off by as large a share or more. A small shift whose initial- and final-state parts nearly cancel can be off by a larger one. A member with unlike atoms of an element gives the sort that its note names. Unless the quantity names an element, that atom can be of another element from one member to the next, as the one that binds comes first. Outside metals each face has its own zero, its vacuum level, so a change of binding energy between faces includes that of their potentials, and spectra wouldn't show it as it stands. Members can differ in their site and coverage, and their own records have the known errors."], "members": [{"member": "MoO2Cl2", "note": "3d5/2 of Mo in MoO2Cl2, bonded to 2 O and 2 Cl, and to O and F of the surface; its own record has a doubt; its sort is unchecked against measurements. Its energy was slow to settle, probably as electrons drifted into a level that the hole pulls down, so every functional's value may include some or all of that transfer.", "HSE06": 240.21, "PBEsol": 238.49}, {"member": "MoF6", "note": "3d5/2 of Mo in MoF6, bonded to 6 F, and to O of the surface; its own record has a doubt; its sort is unchecked against measurements. Its energy was slow to settle, probably as electrons drifted into a level that the hole pulls down, so every functional's value may include some or all of that transfer. Its values, but for PBEsol's, are from a second start, which stops sooner, with less transfer of electrons, and where a transfer is real the first may be the better.", "HSE06": 242.3, "PBEsol": 240.3}]}, {"quantity": "shift of the named atom's line from the free molecule's, in eV", "methods_and_checks": ["Plane-wave PAW DFT in VASP 6.6.1, as the difference of total energies with and without a core hole, corrected on a surface for the hole's periodic images. Each functional takes the same structure, which r²SCAN+rVV10 in our DFT code relaxed, mostly from a learned potential's proposal. Each element's binding energies are tied to one measured line, so the functionals' agreement on their size shows little, and it's their changes between members that test them. The runs have a frozen core, and on our test molecules r²SCAN's 2p shifts of Al, Si, P and S were on average 6 to 7% larger than all-electron PySCF's, by up to 0.6 eV, and some metals' were off by as large a share or more. A small shift whose initial- and final-state parts nearly cancel can be off by a larger one. A member with unlike atoms of an element gives the sort that its note names. Unless the quantity names an element, that atom can be of another element from one member to the next, as the one that binds comes first. Outside metals each face has its own zero, its vacuum level, so a change of binding energy between faces includes that of their potentials, and spectra wouldn't show it as it stands. Members can differ in their site and coverage, and their own records have the known errors."], "members": [{"member": "MoO2Cl2", "note": "3d5/2 of Mo in MoO2Cl2, bonded to 2 O and 2 Cl, and to O and F of the surface; counted from free MoO2Cl2's Mo bonded to 2 O and 2 Cl; its own record has a doubt; its sort is unchecked against measurements. Its energy was slow to settle, probably as electrons drifted into a level that the hole pulls down, so every functional's value may include some or all of that transfer.", "HSE06": -0.06, "PBEsol": -0.65}, {"member": "MoF6", "note": "3d5/2 of Mo in MoF6, bonded to 6 F, and to O of the surface; counted from free MoF6's Mo bonded to 6 F; its own record has a doubt; its sort is unchecked against measurements. Its energy was slow to settle, probably as electrons drifted into a level that the hole pulls down, so every functional's value may include some or all of that transfer. Its values, but for PBEsol's, are from a second start, which stops sooner, with less transfer of electrons, and where a transfer is real the first may be the better.", "HSE06": -2.52, "PBEsol": -2.61}]}, {"quantity": "shift from the substrate's own line, of a surface atom that the species has changed, in eV", "methods_and_checks": ["Plane-wave PAW DFT in VASP 6.6.1, as the difference of total energies with and without a core hole, corrected on a surface for the hole's periodic images. Each functional takes the same structure, which r²SCAN+rVV10 in our DFT code relaxed, mostly from a learned potential's proposal. Each element's binding energies are tied to one measured line, so the functionals' agreement on their size shows little, and it's their changes between members that test them. The runs have a frozen core, and on our test molecules r²SCAN's 2p shifts of Al, Si, P and S were on average 6 to 7% larger than all-electron PySCF's, by up to 0.6 eV, and some metals' were off by as large a share or more. A small shift whose initial- and final-state parts nearly cancel can be off by a larger one. A member with unlike atoms of an element gives the sort that its note names. Unless the quantity names an element, that atom can be of another element from one member to the next, as the one that binds comes first. Outside metals each face has its own zero, its vacuum level, so a change of binding energy between faces includes that of their potentials, and spectra wouldn't show it as it stands. Members can differ in their site and coverage, and their own records have the known errors."], "members": [{"member": "MoO2Cl2", "note": "2p3/2 of surface Zn bonded to 3 F and O, and to Cl of the species; its own record has a doubt; its sort is unchecked against measurements", "r²SCAN": 0.37, "HSE06": 0.37, "PBEsol": 0.28}, {"member": "MoF6", "note": "2p3/2 of surface Zn bonded to 2 O and F, and to F of the species; its own record has a doubt; its sort is unchecked against measurements", "r²SCAN": 0.93, "HSE06": 0.99, "PBEsol": 0.82}], "agreement": {"margin": 0.1, "all methods": {"on_each_member's_sign": {"agree": 2, "disagree": 0}, "on_each_pair's_order": {"agree": 1, "disagree": 0}}, "HSE06 against r²SCAN": {"on_each_member's_sign": {"agree": 2, "disagree": 0}, "on_each_pair's_order": {"agree": 1, "disagree": 0}, "mean_difference": 0.03, "mean_absolute_difference_as_percent_of_the_mean_size": 4.6, "mean_absolute_difference_in_changes_between_members_as_percent_of_their_mean_size": 10.7}, "PBEsol against r²SCAN": {"on_each_member's_sign": {"agree": 2, "disagree": 0}, "on_each_pair's_order": {"agree": 1, "disagree": 0}, "mean_difference": -0.1, "mean_absolute_difference_as_percent_of_the_mean_size": 15.4, "mean_absolute_difference_in_changes_between_members_as_percent_of_their_mean_size": 3.6}}}]}